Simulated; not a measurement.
{"title": "Co-reactant's ligand exchange, on α-cristobalite SiO₂(101) with 4.9 single silanols per nm²: first InMe₃ binds at O–H and loses Me as CH₄; and in this step MeOH replaces the grafted group's Me with OMe, releasing CH₄", "sort": "co-reactant's ligand exchange", "process": "Steps of this sort occur in a co-reactant's half-cycle of atomic layer deposition. These molecules and this surface are one of many combinations that were calculated for comparison, and need not be a working process.", "equation": "O–InMe₂* + MeOH → O–InMe(OMe)* + CH₄", "notation": "A star marks what is bound to the surface. The atoms before a grafted atom count the surface's hydrogens that its ligands have taken, and it may be bonded to more. Me is methyl.", "surface": "α-cristobalite SiO₂(101) with 4.9 single silanols per nm², carrying the product of O–H* + InMe₃ → O–InMe₂* + CH₄. Its In atom is bonded to one O and one OH of the face's own", "molecules": ["InMe₃, trimethylindium (TMIn)", "MeOH, methanol", "CH₄, methane"], "series": [{"series": "on α-cristobalite SiO₂(101) with 4.9 single silanols per nm²: first MMe₃ binds at O–H and loses Me as CH₄; and in this step MeOH replaces the grafted group's Me with OMe, releasing CH₄", "what_changes": "the central atom M", "here": "In"}, {"series": "on α-cristobalite SiO₂(101) with 4.9 single silanols per nm²: first InMe₃ binds at O–H and loses Me as CH₄; and in this step HY replaces the grafted group's Me with Y, releasing CH₄", "what_changes": "the molecule HY", "here": "MeOH"}], "method": {"slab": "The slab was cut from the bulk crystal, with two sheets of tetrahedra. Its lowest layers are held at the bulk's places, and their cut bonds are capped with H. Its top was annealed with the learned potential PET-MAD-S 1.6, and r²SCAN+rVV10 then chose among several forms. The cell has r²SCAN+rVV10's own lattice constants. For this record DFT relaxed all but the 40 held atoms of the slab's 120 (InSi₃₂C₂H₂₁O₆₄), in a periodic cell of 12.86 by 12.86 Å at 99° (1.63 nm²) that is 25 Å high. Any DFT that went into making the slab beforehand, as for its lattice constants, was done in our DFT code, another plane-wave PAW code.", "dft": "Plane-wave PAW DFT in VASP 6.6.1, with a cutoff of 500 eV, the Γ point alone, Gaussian smearing of 0.01 eV and a dipole correction. Each gas is one molecule in a box, at the same cutoff. The PAW datasets are VASP's C_GW_new, H_GW, In_d, O_GW_new and Si, whose projectors are applied in real space on slabs. Structures were converged on r²SCAN+rVV10's own forces, to 0.03 eV/Å unless a doubt says otherwise, by our optimiser, in which a learned potential only chooses the next point. Each energy is then a single point from a fresh start, with its total moment held at a whole number. Where a closed shell on a slab had orbitals that polarise easily, or a narrow gap, a start with opposed moments was tried too, and a triplet if that won, if the gap was narrow or, in r²SCAN+rVV10, if one atom had filled and empty levels close together. A molecule with a small gap was tried at other total moments. Other methods began from r²SCAN+rVV10's moments, and on a slab kept an open shell's total. The lowest state is given, and that search can miss a lower one. The values in HSE06-D3(BJ), rev-vdW-DF2 and RPBE are such single points on r²SCAN+rVV10's structures, and not those methods' own minima or saddles. RPBE has no dispersion term, so can put a state that dispersion binds, as it does a large adsorbed molecule, far too high. Short launches in RPBE start each run, seed its spins, and print the charges of r²SCAN+rVV10's orbitals, which they then hold still. Their energies and forces, of which VASP can warn, aren't used.", "search": "Paths were searched with the potential PET-MAD (PET-MAD-S 1.6, learned from r²SCAN without spin), with D3(BJ) added. From 6 choices of reacting atoms it relaxed 212 poses with the bonds half made, tried to climb from 32 of them to saddles, and drove the bonds from 20 other starts, and found 44 paths, repeats included. The choices were of these sorts: at the grafted In, with the molecule's hydrogen going straight to the Me; at the grafted In, with the molecule's proton passed on by an OH bonded to one Si; at the grafted In, with the molecule's proton passed on by an OH bonded to one In and one Si. A second learned potential made 171 further searches for saddles and relaxed 200 poses of the adsorbed gas. 9 of the lowest paths were then tried in DFT. The record gives one that runs downhill from the gas if there is one, and otherwise the lowest, preferring those without side reactions. Each saddle has a negative curvature in DFT, and was followed down on both sides. A lower path, or another reaction altogether, may exist. Any barrier between the gas and the path's start wasn't searched for in DFT.", "clusters": "A value “on a cluster” is the slab's in HSE06-D3(BJ), plus the named method's less HSE06-D3(BJ)'s on C3H19InO4Si2, which is cut from each structure around the reacting atoms, with H on its 7 cut bonds. A gas is its own cluster. Those runs are PySCF's, all-electron and scalar-relativistic (X2C), with density fitting and no counterpoise correction. The functionals are in x2c-TZVPPall with added diffuse functions, and the VV10 and rVV10 terms are evaluated on densities that were converged without them. CCSD(T) is on restricted Hartree–Fock orbitals in x2c-TZVPPall, with a frozen core, and without the empty natural orbitals that MP2 and HSE06 hardly fill. MP2 adds those orbitals and the step to x2c-QZVPPall with diffuse functions, without extrapolating. Whatever the cluster leaves out, such as most of a molecule's binding by dispersion, stays the hybrid's. As a test of the cut, the change from r²SCAN+rVV10 to HSE06-D3(BJ) in the barrier differs by 0.06 eV between cluster and slab, or 5% of that value. In six other cases, ωB97M-V's values on a cluster lay a mean 0.07 eV (6%) from its values on the whole slab in our DFT code, mostly binding more, and 0.19 eV (25%) for one adsorption.", "zero_point_terms": "They are harmonic, from the vibrations of 14 atoms at and around the reacting bonds, with all the others held. Each is for r²SCAN+rVV10's own states, and needn't suit a method whose value is between others. None is given for a value whose free molecule isn't wholly among those atoms. DFT's are from central differences of 0.03 Å, which soften the turning of an X–H, so that a free H₂'s or HF's reads up to about 200i cm⁻¹. "}, "known_errors": ["This sort of step missed our check against measurements. Against 4 measured apparent activation energies, of silanes with silica's OH and of water with Al–CH₃, with zero-point terms added, r²SCAN+rVV10 was off by 0.27 eV on average (31% of their mean size), and too low in 2. On the same structures the error was 0.26 eV (30%) in HSE06-D3(BJ), 0.28 eV (33%) in rev-vdW-DF2, 0.48 eV (56%) in RPBE. Of 5 differences over 0.3 eV between those cases, r²SCAN+rVV10 had the right sign in 3, and was off by 0.45 eV (55%) on average. One reference was measured in supercritical CO₂, and one is our slope through two measured rates. No barrier of a metal precursor, or on a nitride, was checked. As a rough test of energies, one molecule's ligand exchanges in r²SCAN+rVV10 released this share of a whole cycle's measured heat, which includes the film's condensation: 72% for Al₂O₃. These checks, and any counts of repeated searches, are from calculations in our DFT code, another code. On our DFT code's structures for 81 cases, VASP's barriers and energies differed from that code's by a mean 0.016 eV in r²SCAN+rVV10 (1.4% of their mean size), by 0.009 eV or less in HSE06-D3(BJ) and RPBE (under 1%), and by 0.031 eV in rev-vdW-DF2 (3%). In the 38 quickest of 64 cases that were repeated whole, r²SCAN+rVV10's values differed by a median 0.013 eV (1%). But three of those searches ended with another path or site, and had values up to fourfold, or 1.5 eV, apart.", "In 97 random steps of this kind, searched with one potential, a second search with twice the tries found a path more than 0.1 eV lower, or one with no barrier, in 16, where barriers averaged 0.9 eV. Three slower ones hadn't ended, and neither search can find a mechanism that wasn't among its routes.", "In our DFT code, a finer k-mesh moved barriers and reaction energies by under 0.01 eV on average (under 1%), and by 0.17 eV at most.", "Energies are electronic ones, extrapolated to no smearing, with no zero-point, thermal or entropy terms and no spin–orbit coupling. They hold for this slab and coverage, and the slab's size wasn't varied for this case."], "reacting_bonds": {"site_and_mechanism": "at the grafted In, with the molecule's proton passed on by an OH bonded to one Si", "bonds_to_form": ["In112–O122", "H126–O105", "H109–C113"], "bonds_to_break": ["O122–H126", "O105–H109", "In112–C113"]}, "outcome": "One saddle was found on the path.", "values": [{"quantity": "barrier", "definition": "The energy of the saddle less that of the adsorbed complex. The path itself starts 0.29 eV above the latter, and no barrier between those two was calculated.", "eV": {"r²SCAN+rVV10": 1.12, "CCSD(T) on a cluster": 1.33, "HSE06-D3(BJ)": 1.27, "rev-vdW-DF2": 1.15, "RPBE": 1.23, "ωB97M-V on a cluster": 1.27}, "agreement": "The slab's 3 methods with dispersion span 0.15 eV, or 13% of r²SCAN+rVV10's value.", "zero_point_term_to_add_eV": {"r²SCAN+rVV10": -0.12}}, {"quantity": "saddle's energy from the gas", "definition": "The energy of the saddle less that of the reactants apart. It's negative where the saddle lies below the gas's level.", "eV": {"r²SCAN+rVV10": 0.18, "CCSD(T) on a cluster": 0.47, "HSE06-D3(BJ)": 0.38, "rev-vdW-DF2": 0.32, "RPBE": 0.87, "ωB97M-V on a cluster": 0.42}, "agreement": "The slab's 3 methods with dispersion agree on the sign, and span 0.20 eV, or 111% of r²SCAN+rVV10's value. RPBE, without dispersion, has the same sign as r²SCAN+rVV10."}, {"quantity": "reverse barrier", "definition": "The energy of the saddle less that of the path's end.", "eV": {"r²SCAN+rVV10": 1.3, "CCSD(T) on a cluster": 1.55, "HSE06-D3(BJ)": 1.41, "rev-vdW-DF2": 1.35, "RPBE": 1.63, "ωB97M-V on a cluster": 1.44}, "agreement": "The slab's 3 methods with dispersion span 0.11 eV, or 8% of r²SCAN+rVV10's value.", "zero_point_term_to_add_eV": {"r²SCAN+rVV10": -0.08}}, {"quantity": "adsorption energy", "definition": "The energy of the adsorbed complex less that of the reactants apart. It's negative where the gas binds, before it reacts. Only places near the reacting sites were searched.", "eV": {"r²SCAN+rVV10": -0.93, "CCSD(T) on a cluster": -0.86, "HSE06-D3(BJ)": -0.89, "rev-vdW-DF2": -0.83, "RPBE": -0.36, "ωB97M-V on a cluster": -0.85}, "agreement": "The slab's 3 methods with dispersion agree on the sign, and span 0.10 eV, or 11% of r²SCAN+rVV10's value. RPBE, without dispersion, has the same sign as r²SCAN+rVV10."}, {"quantity": "reaction energy", "definition": "The energy of the products apart less that of the reactants apart. It's negative where the step releases energy. The surface after was relaxed from this path's end, and may not be in its lowest form.", "eV": {"r²SCAN+rVV10": -0.99, "CCSD(T) on a cluster": -0.96, "HSE06-D3(BJ)": -0.9, "rev-vdW-DF2": -0.92, "RPBE": -0.86, "ωB97M-V on a cluster": -0.9}, "agreement": "The slab's 3 methods with dispersion agree on the sign, and span 0.09 eV, or 9% of r²SCAN+rVV10's value. RPBE, without dispersion, has the same sign as r²SCAN+rVV10."}, {"quantity": "reaction energy before anything leaves", "definition": "The energy of the path's end less that of the reactants apart.", "eV": {"r²SCAN+rVV10": -1.12, "CCSD(T) on a cluster": -1.08, "HSE06-D3(BJ)": -1.03, "rev-vdW-DF2": -1.03, "RPBE": -0.76, "ωB97M-V on a cluster": -1.02}, "agreement": "The slab's 3 methods with dispersion agree on the sign, and span 0.09 eV, or 8% of r²SCAN+rVV10's value. RPBE, without dispersion, has the same sign as r²SCAN+rVV10."}, {"quantity": "desorption energy of what leaves", "definition": "The energy of the products apart less that of the path's end. It includes the surface's relaxation afterwards, and no barrier to it was searched for.", "eV": {"r²SCAN+rVV10": 0.12, "CCSD(T) on a cluster": 0.13, "HSE06-D3(BJ)": 0.13, "rev-vdW-DF2": 0.11, "RPBE": -0.11, "ωB97M-V on a cluster": 0.12}, "agreement": "The slab's 3 methods with dispersion agree on the sign, and span 0.02 eV, or 17% of r²SCAN+rVV10's value. RPBE, without dispersion, has the opposite sign to r²SCAN+rVV10.", "zero_point_term_to_add_eV": {"r²SCAN+rVV10": -0.04}}], "rate_constants": {"about": "log₁₀ of rates in s⁻¹ over one saddle at one site, by harmonic transition-state theory. Each takes its method's energies, and r²SCAN+rVV10's quantum vibrations of the atoms that the zero-point terms cover, with those under 50 cm⁻¹ raised to that. The spread is that of the methods with dispersion. It isn't the whole error, since tunnelling, other paths, anharmonic motion and the other atoms' entropy are left out. None is given where a barrier is too low for the theory, or from a molecule that the method binds by under 3kT. They haven't been checked against measurements, and aren't rates of growth or etching.", "tables": [{"of": "From the adsorbed complex over the saddle. The molecule can desorb instead, so this doesn't rank gases by how readily they react.", "rates": [{"celsius": 100, "log10_per_second": {"r²SCAN+rVV10": -1.3, "CCSD(T) on a cluster": -4.2, "HSE06-D3(BJ)": -3.3, "rev-vdW-DF2": -1.7, "RPBE": -2.8, "ωB97M-V on a cluster": -3.4}, "spread_in_decades": 2.9}, {"celsius": 200, "log10_per_second": {"r²SCAN+rVV10": 1.6, "CCSD(T) on a cluster": -0.7, "HSE06-D3(BJ)": 0.0, "rev-vdW-DF2": 1.2, "RPBE": 0.4, "ωB97M-V on a cluster": -0.1}, "spread_in_decades": 2.3}, {"celsius": 300, "log10_per_second": {"r²SCAN+rVV10": 3.4, "CCSD(T) on a cluster": 1.5, "HSE06-D3(BJ)": 2.1, "rev-vdW-DF2": 3.2, "RPBE": 2.4, "ωB97M-V on a cluster": 2.1}, "spread_in_decades": 1.9}, {"celsius": 400, "log10_per_second": {"r²SCAN+rVV10": 4.7, "CCSD(T) on a cluster": 3.1, "HSE06-D3(BJ)": 3.6, "rev-vdW-DF2": 4.5, "RPBE": 3.9, "ωB97M-V on a cluster": 3.6}, "spread_in_decades": 1.6}]}]}, "notes": ["A separate search over sites and conformers found no product of this equation alone that lies more than 0.05 eV below this path's.", "HSE06-D3(BJ)'s exact exchange is on VASP's coarser grid (PRECFOCK = Fast). "], "states": {"about": "All of these are r²SCAN+rVV10's, unless a key names another method. An atom's number is its place in the cell, and a bonded neighbour is any atom within about 1.3 times the sum of the covalent radii, which at a saddle can be a mere contact. Energies count from the surface before the step, with any arriving gas far away. An imaginary wavenumber is from DFT's curvature along a direction that the optimiser's model gave, so its size is roughly a lower limit. Stiff vibrations are the harmonic ones above 1300 cm⁻¹, of the atoms around the reacting bonds alone. A slab's gap and edges are those of the whole thin slab at its k-points, surface states and underside included, so they aren't the material's own. Where a molecule has no bound empty level, its LUMO is a state of its box. The dipole is the whole cell's, and is positive where its positive end is on top. Bader's charges are from VASP's smooth valence density, in basins that critic2 found, and in tests lay up to 0.23 e from those of our DFT code (about 6% of Si's, and 10% of H's). ", "in_order": [{"state": "the surface before the step", "is": "a minimum", "lengths_Å": {"H109–C113": 2.89, "O105–H109": 0.98, "In112–C113": 2.14}, "stiff_vibrations_per_cm": [1440, 1442, 3035, 3128, 3137, 3492], "bonded_neighbours_Å": {"O105": "H109 0.98, Si82 1.63", "H109": "O105 0.98", "In112": "O98 2.12, O104 2.44, C113 2.14, C117 2.14", "C113": "H116 1.09, H115 1.09, H114 1.09, In112 2.14"}, "bader_charges_e": {"O105": -1.5, "H109": 0.69, "In112": 1.4, "C113": -0.23}, "gap_eV": {"r²SCAN+rVV10": 5.19, "HSE06-D3(BJ)": 5.89}, "band_edges_from_the_vacuum_eV": {"r²SCAN+rVV10": {"highest_filled": -6.59, "lowest_empty": -1.4}, "HSE06-D3(BJ)": {"highest_filled": -7.14, "lowest_empty": -1.25}}, "dipole_e_Å": 0.17}, {"state": "the arriving gas", "is": "a molecule of CH₄O", "lengths_Å": {"O122–H126": 0.96}, "stiff_vibrations_per_cm": [1357, 3803], "bonded_neighbours_Å": {"O122": "H126 0.96, C121 1.42", "H126": "O122 0.96"}, "bader_charges_e": {"O122": -1.17, "H126": 0.61}, "homo_lumo_gap_eV": {"r²SCAN+rVV10": 6.37, "HSE06-D3(BJ)": 7.05}}, {"state": "the adsorbed complex", "is": "a minimum off the path, the lowest that was found with the gas whole, which may lie at another site", "energy_eV": -0.93, "lengths_Å": {"O122–H126": 0.97, "O122–H108": 1.51, "H126–O106": 2.09}, "stiff_vibrations_per_cm": [1357, 1441, 1445, 3033, 3127, 3131, 3570, 3615], "bonded_neighbours_Å": {"O106": "H110 0.97, Si83 1.63", "H108": "O104 1.03", "O122": "H126 0.97, C121 1.44", "H126": "O122 0.97"}, "bader_charges_e": {"O106": -1.48, "H108": 0.68, "O122": -1.22, "H126": 0.69, "sum over the atoms from the gas": 0.05}, "gap_eV": {"r²SCAN+rVV10": 5.21, "HSE06-D3(BJ)": 5.9}, "dipole_e_Å": 0.3}, {"state": "the path's start", "is": "a minimum", "energy_eV": -0.65, "lengths_Å": {"In112–O122": 2.49, "H126–O105": 3.5, "H109–C113": 2.38, "O122–H126": 0.98, "O105–H109": 0.96, "In112–C113": 2.14}}, {"state": "the saddle", "is": "a saddle", "energy_eV": 0.18, "lengths_Å": {"In112–O122": 2.29, "H126–O105": 1.63, "H109–C113": 1.34, "O122–H126": 1.0, "O105–H109": 1.32, "In112–C113": 2.36}, "angles_deg": {"H126–O122–In112": 96, "C113–In112–O122": 88, "O122–H126–O105": 154, "H109–O105–H126": 83, "O105–H109–C113": 163, "In112–C113–H109": 71}, "imaginary_wavenumber_per_cm": 1096, "stiff_vibrations_per_cm": [1413, 1449, 1471, 1597, 3005, 3060, 3125, 3132], "bonded_neighbours_Å": {"O105": "Si82 1.59", "H109": "C113 1.34", "In112": "O98 2.02, O122 2.29, C117 2.14, C113 2.36", "C113": "H116 1.09, H114 1.10, H115 1.10, H109 1.34, In112 2.36", "O122": "H126 1.00, C121 1.44, In112 2.29", "H126": "O122 1.00"}, "bader_charges_e": {"O105": -1.49, "H109": 0.41, "In112": 1.63, "C113": -0.42, "O122": -1.23, "H126": 0.69}, "gap_eV": {"r²SCAN+rVV10": 5.32, "HSE06-D3(BJ)": 6.13}, "dipole_e_Å": 0.39}, {"state": "the path's end", "is": "a minimum", "energy_eV": -1.12, "lengths_Å": {"In112–O122": 2.03, "H126–O105": 1.02, "H109–C113": 1.09, "O122–H126": 1.54, "O105–H109": 4.54, "In112–C113": 4.81}, "bonded_neighbours_Å": {"O105": "H126 1.02, Si82 1.60", "H109": "C113 1.09", "In112": "O98 2.02, O122 2.03, O104 2.35, C117 2.13", "C113": "H114 1.09, H116 1.09, H115 1.09, H109 1.09", "O122": "C121 1.42, In112 2.03", "H126": "O105 1.02"}, "bader_charges_e": {"O105": -1.51, "H109": -0.05, "In112": 1.65, "C113": 0.07, "O122": -1.19, "H126": 0.68}, "gap_eV": {"r²SCAN+rVV10": 5.01, "HSE06-D3(BJ)": 6.07}, "dipole_e_Å": 0.38}, {"state": "the surface after the step", "is": "a minimum", "lengths_Å": {"In112–O122": 2.03, "H126–O105": 1.02, "O122–H126": 1.53}, "stiff_vibrations_per_cm": [2734], "bonded_neighbours_Å": {"O105": "H126 1.02, Si82 1.60", "In112": "O98 2.02, O122 2.03, O104 2.35, C117 2.13", "O122": "C121 1.42, In112 2.03", "H126": "O105 1.02"}, "bader_charges_e": {"O105": -1.51, "In112": 1.65, "O122": -1.19, "H126": 0.69}, "gap_eV": {"r²SCAN+rVV10": 4.95, "HSE06-D3(BJ)": 6.0}, "band_edges_from_the_vacuum_eV": {"r²SCAN+rVV10": {"highest_filled": -6.48, "lowest_empty": -1.54}, "HSE06-D3(BJ)": {"highest_filled": -7.33, "lowest_empty": -1.33}}, "dipole_e_Å": 0.3}, {"state": "the leaving gas", "is": "a molecule of CH₄", "lengths_Å": {"H109–C113": 1.09}, "bonded_neighbours_Å": {"H109": "C113 1.09", "C113": "H116 1.09, H114 1.09, H109 1.09, H115 1.09"}, "bader_charges_e": {"H109": 0.01, "C113": 0.01}, "homo_lumo_gap_eV": {"r²SCAN+rVV10": 9.67, "HSE06-D3(BJ)": 10.15}}]}, "structures": {"about": "Positions in Å of the reacting groups and the atoms that hold them, with the vacuum along +z. The slab is periodic in its plane, so two bonded atoms may be printed a cell apart. The minima and saddles are r²SCAN+rVV10's.", "the path's start": "Si82 3.32 2.75 12.75; O98 3.39 -1.27 13.80; O104 6.80 -1.29 14.12; O105 2.93 2.08 14.18; H109 3.47 1.35 14.51; In112 4.62 -1.40 15.54; C113 5.04 0.62 16.14; H114 5.44 1.19 15.29; H115 5.82 0.60 16.91; H116 4.17 1.11 16.55; C117 4.92 -3.47 15.99; C121 1.48 -2.50 16.42; O122 2.20 -1.30 16.11; H123 0.41 -2.37 16.22; H124 1.86 -3.35 15.85; H125 1.62 -2.70 17.49; H126 2.17 -1.19 15.13", "the saddle": "Si82 3.33 2.72 12.81; O98 3.42 -1.34 13.81; O104 6.73 -1.17 14.15; O105 3.16 1.99 14.22; H109 4.29 1.57 14.75; In112 4.49 -0.64 15.38; C113 5.45 1.51 15.42; H114 5.77 2.32 14.75; H115 6.35 0.89 15.50; H116 5.24 1.94 16.40; C117 5.14 -1.89 16.98; C121 1.32 -0.47 15.99; O122 2.52 0.32 16.06; H123 0.46 0.15 16.22; H124 1.21 -0.92 14.99; H125 1.41 -1.26 16.73; H126 2.50 1.03 15.36", "the path's end": "Si82 3.32 2.78 12.81; O98 3.38 -1.40 13.85; O104 6.79 -1.24 14.11; O105 2.93 2.14 14.22; H109 7.41 2.30 14.99; In112 4.77 -1.25 15.30; C113 8.26 2.04 15.62; H114 9.18 2.27 15.09; H115 8.24 0.97 15.83; H116 8.22 2.61 16.55; C117 5.33 -2.80 16.66; C121 5.00 1.40 16.76; O122 4.62 0.76 15.55; H123 5.05 2.48 16.59; H124 4.27 1.22 17.56; H125 5.99 1.07 17.11; H126 3.59 1.57 14.74"}, "run_times": ["search for the lowest product with the learned potential PET-MAD and D3(BJ), 2 runs (125 to 126 atoms): 471 to 649 s each on 16 vCPUs (AMD EPYC, Intel Xeon).", "first guesses at the step's saddles with the learned potential PET-MAD and D3(BJ), 2 runs (125 to 126 atoms): 348 to 413 s each on 16 vCPUs (AMD EPYC, Intel Xeon).", "relaxations with a learned potential, and not DFT, 3 runs (120 to 126 atoms): 27 to 64 s each on one shared H100.", "checks of the proposed structures with the learned potential PET-MAD and D3(BJ), 3 runs (125 to 126 atoms): 38 to 279 s each on 8 vCPUs (AMD EPYC, Intel Xeon).", "search for the step's paths with the learned potential PET-MAD and D3(BJ) (126 atoms): 4,215 s on 16 vCPUs (AMD EPYC).", "searches for saddles and their ends with a learned potential, and not DFT, 3 runs (126 atoms): 13 to 189 s each on one shared H100.", "single points of a molecule or a capped cluster in HSE06-D3(BJ), ωB97M-V, r²SCAN+rVV10, in a triple-zeta basis, in PySCF, 4 runs (5 to 24 atoms): 11 to 257 s each on 8 vCPUs (AMD EPYC, Intel Xeon).", "CCSD(T) of a molecule or a capped cluster in a triple-zeta basis, with MP2 in a quadruple-zeta one, in PySCF, 2 runs (23 to 24 atoms): 986 to 1,675 s each on 16 vCPUs (Intel Xeon).", "CCSD(T) of a molecule or a capped cluster in a triple-zeta basis, with MP2 in a quadruple-zeta one, in PySCF, 2 runs (5 to 6 atoms): 7 to 11 s each on 8 vCPUs (AMD EPYC).", "single points of a molecule or a capped cluster in HSE06-D3(BJ), ωB97M-V, r²SCAN+rVV10, in a triple-zeta basis, in PySCF, 3 runs (29 atoms): 244 to 253 s each on 16 vCPUs (AMD EPYC, Intel Xeon).", "CCSD(T) of a molecule or a capped cluster in a triple-zeta basis, with MP2 in a quadruple-zeta one, in PySCF, in which at least one calculation stopped for want of memory, 3 runs (29 atoms): 96 to 112 s each on 16 vCPUs (AMD EPYC).", "CCSD(T) of a molecule or a capped cluster in a triple-zeta basis, with MP2 in a quadruple-zeta one, in PySCF, 3 runs (29 atoms): 1,601 to 2,986 s each on 32 vCPUs (AMD EPYC)."]}